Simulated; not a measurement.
{"formula": "CuFeCrO4", "space_group": "P4_122", "property": "magnetic ground state among collinear orders", "method": {"name": "r²SCAN+U (U = 2.5 eV on Fe and 1 eV on Cr)", "program": "dft", "known_error": "On oxides and halides with a U in our tests, it told rightly whether a magnet has a net moment or is an antiferromagnet in 158 of 184, missed measured ordered moments by 0.3 μB on average, and gave an order to 10 of 11 that really have none. Its competing phases and elements may have used any of our builds. Put on one zero, their energies agreed within 0.13 meV per atom in nine of ten, but about one magnetic run in fifty ended in another state."}, "notes": ["The moments are spins alone, and a site's is that within a sphere whose radius is about 0.4 of its atom's shortest bond.", "A label such as O1 counts that element's sites, in the structure's order.", "r²SCAN binds monovalent Cu in oxides too weakly against divalent Cu and the metal, by about 0.1 eV for each Cu atom in our test against measurement. So it makes Cu₂O unstable against CuO and Cu, though the real one is stable."], "caution": "Some of these results are doubtful; see the notes after them.", "structure": {"cell": {"a": 5.796, "c": 8.633}, "sites": [["Cu", "4a", 0, 0.246, 0], ["Fe", "4c", 0.252, 0.252, 0.375], ["Cr", "4b", 0.5, 0.2459, 0], ["O", "8d", 0.0204, 0.254, 0.7397], ["O", "8d", 0.2543, 0.4851, 0.9856]], "relaxed_in": "r²SCAN+U (U = 2.5 eV on Fe and 1 eV on Cr)", "starting_structure": "a calculated one from the Open Quantum Materials Database"}, "values": {"magnetic_order": "ferrimagnetic", "kind_of_order_is_decided_in_this_method": true, "net_moment_μB_per_formula_unit": 1.0, "magnetisation_T": 0.16, "site_moments_μB": {"Cu": -0.62, "Fe": 3.7, "Cr": -2.33, "O1": 0.08, "O2": 0.04}, "list_of_orders": [{"order": "the ground state's order (spins opposed in none of the Cr–Cu pairs at 2.91 Å and all of the Cu–Fe pairs at 3.41 Å)", "energy_meV_per_magnetic_atom": -109}, {"order": "spins opposed in 1/4 of the Cr–Cu pairs at 2.91 Å and all of the Cu–Fe pairs at 3.41 Å", "energy_meV_per_magnetic_atom": -94}, {"order": "spins opposed in 1/4 of the Cr–Cu pairs at 2.91 Å and 3/4 of the Cu–Fe pairs at 3.41 Å", "energy_meV_per_magnetic_atom": -90}, {"order": "Cr opposed to Cu and Fe (spins opposed in all of the Cr–Cu pairs at 2.91 Å and none of the Cu–Fe pairs at 3.41 Å)", "energy_meV_per_magnetic_atom": -71}, {"order": "Cu opposed to Fe and Cr (spins opposed in all of the Cr–Cu pairs at 2.91 Å and all of the Cu–Fe pairs at 3.41 Å)", "energy_meV_per_magnetic_atom": -47}, {"order": "parallel spins (0.8 μB on Cu)", "energy_meV_per_magnetic_atom": 0}]}, "ground_state": {"method": "r²SCAN+U", "program": "dft", "energy_above_hull_meV_per_atom": 39}, "notes_on_the_results": {"notes": ["By their coarse meshes of k-points, the list's energies can be several meV off.", "Spins are parallel out to 3.00 Å, and opposed in all of the Cr–Fe pairs at 3.40 Å and in all of the Cu–Fe pairs at 3.41 Å.", "This is the lowest state found from 68 collinear starts. The list's distances and energies, per Cu or Fe or Cr atom, are from rougher runs with fewer k-points, on the structure relaxed from parallel spins. With the two compared states relaxed and with the full k-points, this state lies 116 meV per Cu or Fe or Cr atom below parallel spins. The list leaves out further states, from −89 up.", "The crystal has moments on Cu, which has no U, and in our tests on such compounds the gap in r²SCAN+U was typically a third of HSE06's."]}}